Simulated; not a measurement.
{"formula": "La3Al4Ge6", "space_group": "P-3m1", "property": "electric field gradients and quadrupole couplings", "method": {"name": "r²SCAN", "program": "dft", "known_error": "In our tests on 74 crystals, 83 quadrupole couplings of various elements lay typically 10% from the measured ones, and within 25% four times in five, though small ones can be far off."}, "notes": ["The gradients are for atoms at rest. Vzz is the tensor's principal value of largest size. A coupling is the size of eQVzz/h, for the isotope's tabulated quadrupole moment Q (Stone, IAEA, INDC(NDS)-0833, 2021). A site's number counts its element's sites in the structure's order."], "values": {"sites": {"La1": {"Vzz_1e21_V_per_m2": -0.39, "asymmetry": 0.0, "isotope": "139La", "quadrupole_coupling_size_MHz": 1.93, "highest_NQR_line_MHz": 0.414}, "La2": {"Vzz_1e21_V_per_m2": -0.02}, "Al1": {"Vzz_1e21_V_per_m2": -0.52, "asymmetry": 0.0, "Vzz_axis": "along c (towards a neighbouring Ge)", "isotope": "27Al", "quadrupole_coupling_size_MHz": 1.86, "highest_NQR_line_MHz": 0.558}, "Al2": {"Vzz_1e21_V_per_m2": -0.6, "asymmetry": 0.0, "Vzz_axis": "along c (towards a neighbouring Ge)", "isotope": "27Al", "quadrupole_coupling_size_MHz": 2.13, "highest_NQR_line_MHz": 0.639}, "Ge1": {"Vzz_1e21_V_per_m2": -2.63, "asymmetry": 0.0, "isotope": "73Ge", "quadrupole_coupling_size_MHz": 12.5, "highest_NQR_line_MHz": 2.08}, "Ge2": {"Vzz_1e21_V_per_m2": -10.3, "asymmetry": 0.0, "isotope": "73Ge", "quadrupole_coupling_size_MHz": 48.6, "highest_NQR_line_MHz": 8.11}, "Ge3": {"Vzz_1e21_V_per_m2": -3.22, "asymmetry": 0.0, "isotope": "73Ge", "quadrupole_coupling_size_MHz": 15.3, "highest_NQR_line_MHz": 2.54}}}, "structure": {"cell": {"a": 4.308, "c": 18.486}, "sites": [["La", "1a", 0, 0, 0], ["La", "2c", 0, 0, 0.3844], ["Al", "2d", "1/3", "2/3", 0.1385], ["Al", "2d", "1/3", "2/3", 0.7585], ["Ge", "2d", "1/3", "2/3", 0.2776], ["Ge", "2d", "1/3", "2/3", 0.5087], ["Ge", "2d", "1/3", "2/3", 0.8964]], "relaxed_in": "r²SCAN", "starting_structure": "a guess, made by putting other elements into another crystal's structure, and relaxing or resizing it with learned potentials"}, "ground_state": {"method": "r²SCAN", "program": "dft", "energy_above_hull_meV_per_atom": 3, "magnetic_order": "none"}, "notes_on_the_results": {"notes": ["By Löwdin's projections, Al1's p orbital along the axis of Vzz holds 0.64 electrons, and the two across it 0.60 each on average; Al2's p orbital along the axis of Vzz holds 0.64 electrons, and the two across it 0.60 each on average. These counts move charge from anions to cations, so they compare only between sites with like neighbours, and to about 0.03 electron. In our tests an imbalance of under 0.2 electron followed the gradient poorly.", "At La1, La2, Ge1, Ge2 and Ge3, a coarser mesh of k-points may change the gradient by up to a quarter, or by 0.04 × 10²¹ V/m² where it is small.", "At La2 the asymmetry comes out as 0.00, and 139La's coupling and highest NQR line as 0.109 and 0.023 MHz. Only Vzz is given as a value, and it shows only that the gradient is near zero, since in a metal so small a one may be mostly the k-mesh's noise."]}, "run_times": {"this_property": ["r²SCAN single point with electric field gradients, 2 runs (13 atoms): 9 s (441 k-points) and 17 s (900 k-points) on 16 vCPUs (AMD EPYC).", "r²SCAN single point (13 atoms, 441 k-points): 12 s on 16 vCPUs (AMD EPYC).", "Together these used 10 vCPU-minutes."]}}